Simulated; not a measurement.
{"formula": "KTe3O6F", "space_group": "R-3", "property": "effective masses", "method": {"name": "r²SCAN without spin–orbit coupling or phonons, as the bare bands' conductivity masses, averaged over each edge's carriers at 300 K", "program": "The DFT code and BoltzTraP2 26.3.1", "known_error": "In our tests against HSE06 with spin–orbit coupling, r²SCAN's mean masses were 8% off for the electrons of 12 semiconductors and 13% off for the holes of nine, which were mostly too light."}, "notes": ["A carrier's mass is the harmonic mean over directions.", "The distance to the next band is the least at one k-point, among the states within 0.1 eV of the edge.", "Spin–orbit coupling on its heavy atoms can change the masses markedly.", "Coordinates of k are in the reciprocal axes of the conventional cell.", "The remaining notes are on the crystal's structure and ground state.", "The gap in r²SCAN is typically 20 to 30% too narrow, by our tests."], "structure": {"cell": {"a": 9.461, "c": 14.125}, "sites": [["K", "6c", 0, 0, 0.1541], ["Te", "18f", 0.018, 0.2649, 0.6291], ["O", "18f", 0.0343, 0.4749, 0.6213], ["O", "18f", 0.0363, 0.5705, 0.9204], ["F", "6c", 0, 0, 0.3431]], "relaxed_in": "r²SCAN", "starting_structure": "a measured one from the Crystallography Open Database"}, "values": {"electron_mass_mₑ": 1.3, "electron_masses_by_direction_mₑ": {"in the ab plane": 1.1, "along c": 2.0}, "electron_density_of_states_mass_mₑ": 4.3, "effective_density_of_conduction_states_at_300_K_per_cm3": 2.2e+20, "conduction_bottom_at": "near k = (0.15, 0.16, 0)", "distance_to_the_next_conduction_band_eV": 0.28, "hole_mass_mₑ": 2.4, "hole_masses_by_direction_mₑ": {"in the ab plane": 1.7, "along c": 44}, "hole_density_of_states_mass_mₑ": 4.0, "effective_density_of_valence_states_at_300_K_per_cm3": 2e+20, "valence_top_at": "zone-boundary point k = (0, 0, 1.5)", "distance_to_the_next_valence_band_eV": 0.29}, "ground_state": {"method": "r²SCAN", "program": "dft", "energy_above_hull_meV_per_atom": 0, "magnetic_order": "none"}, "run_times": {"this_property": ["r²SCAN single point with band energies, 6 runs (22 atoms, 32 k-points): from 9 s (bands at 30 k-points) to 41 s (bands at 320 k-points) on 16 vCPUs (AMD EPYC), summing to 2.3 min.", "r²SCAN single point with band energies (22 atoms, 32 k-points, bands at 1 k-point): 15 s on 4 vCPUs (AMD EPYC).", "BoltzTraP2, band interpolation and Boltzmann transport (22 atoms, 5 bands, 531 irreducible k-points): 15 s on 4 vCPUs (AMD EPYC).", "Together these used 39 vCPU-minutes."]}}